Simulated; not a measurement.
{"formula": "Y3AuN", "space_group": "Cmcm", "property": "orbital make-up of the electronic states", "method": {"name": "r²SCAN, with Löwdin's projections of the states", "program": "our DFT code", "known_error": "In our tests on 61 crystals, our DFT code and VASP agreed within 0.05 eV on a centre and 1 point on a share nine times in ten, but another choice of orbitals often changes a share by 10 to 60% of itself, and typically moves a centre by 0.1 eV, or by 0.3 for an early metal's d and 0.7 for a metal's p."}, "notes": ["Our DFT code projects the states on free atoms' orbitals, made orthogonal by Löwdin's method, and our own script averages over energy, so counts and shares are approximate.", "The values leave out spin–orbit coupling.", "The remaining notes are on the crystal's structure and ground state.", "r²SCAN can give a metal moments that are too large, or that the real one lacks, and can choose the wrong order."], "structure": {"cell": {"a": 3.586, "b": 12.611, "c": 9.512}, "sites": [["Y", "4c", 0, 0.0581, 0.25], ["Y", "8f", 0, 0.3752, 0.0581], ["Au", "4c", 0, 0.7484, 0.25], ["N", "4a", 0, 0, 0]], "relaxed_in": "r²SCAN", "starting_structure": "a calculated one from the Alexandria database"}, "values": {"filled_shells": null, "shares_at_the_fermi_level_percent": null}, "ground_state": {"method": "r²SCAN", "program": "our DFT code", "energy_above_hull_meV_per_atom": 64, "magnetic_order": "ferromagnetic", "kind_of_order_is_decided_in_this_method": false}, "notes_on_the_results": {"notes": ["A run for this analysis departs from the ground state's: a moment differs by 1.17 μB. So one of the two isn't converged, or they are in different states. For that reason its figures, which follow, don't count as the crystal's values. Filled states per atom, of the shells that this analysis covers, with their centre, and in brackets their mean energies around the 10% and the 90% mark: Y 4d, 1.9 electrons at −2.00 eV (−4.94 to −0.17); Au 5d, 9.5 electrons at −5.04 eV (−5.31 to −4.53); N 2p, 4.2 electrons at −3.39 eV (−4.16 to −2.37). Energies are from the Fermi level, and states are counted down to −12 eV. A shell may have gaps between its marks, and a little weight in a distant band can pull either one far out. The d shell of Y is wide enough to take in part of its neighbours' states, so its count can be too high.", "A run for this analysis departs from the ground state's: a moment differs by 1.17 μB. So one of the two isn't converged, or they are in different states. For that reason its figures, which follow, don't count as the crystal's values. States at the Fermi level, per eV and per atom of each element: Y 4d 0.704, Au 5d 0.059 and N 2p 0.042. So the states there are 80% Y 4d, 2% Au 5d, 2% N 2p and 16% in other orbitals. The d shell of Y is wide enough to take in part of its neighbours' states, so its share can be too high. All the states, of both spins, per eV and atom: 0.527 at the Fermi level. Below it they average 0.789 over 0.3 eV and 0.609 over 1.5 eV, and above it 0.926 and 0.631. Averaged over about 0.1 eV, the curve that gives those means has 0.885 at its own Fermi level, so the figures at the Fermi level depend much on how the states are smeared and sampled. Within 1.5 eV of the Fermi level, and averaged over about 0.1 eV, that density is highest (0.96) at +0.15 eV, and stays above half of that from −1.23 to +0.38 eV. It is lowest (0.21) at the lower end of that range."]}, "run_times": {"this_property": ["Our DFT code, r²SCAN single point with density of states, 4 runs (10 atoms, 2,527-point k-mesh for the density of states, spin-polarised): from 2.0 min (400 k-points) to 5.2 min (1,536 k-points) on 16 vCPUs (AMD EPYC), summing to 13 min."]}}